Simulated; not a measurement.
{"step": "SiHCH2CHCH2* → CH2CHCH2* + SiH*", "face": "NiSi(010)", "about": "Part of a network of reactions for the thermal atomic layer deposition of NiSi on itself. The slab was cut from the crystal at rev-vdW-DF2's lattice (a = 5.156, b = 3.364, c = 5.600 Å), and is 6.7 Å thick, with its lowest 40% of atoms held and Ni and Si outermost. In rev-vdW-DF2 its surface energy is 16% above that of the lowest face that was tried, (111), at chemical potentials midway between those of the film's equilibria with its two neighbouring solids. In rev-vdW-DF2's tests of this slab with Cl, CO and an adatom, a finer k-mesh than the energies' moved an energy of adsorption by up to 0.01 eV (0.9%), a wider cell (where the site was the same) by 0.05 eV (3.9%), and more held layers by 0.03 eV (2.3%), where the percentages are of those energies' mean size. Large adsorbates in the wide cell also shift the top atoms sideways, by up to 0.5 Å, which those tests don't cover. ", "method": "Plane-wave PAW DFT in our DFT code. rev-vdW-DF2 made the structures and vibrations, from starts that learned potentials proposed, and r²SCAN+rVV10, optB88-vdW and RPBE are single points on those structures. optB88-vdW is close kin to rev-vdW-DF2, so their agreement shows little, and RPBE has no dispersion, so it binds large fragments too weakly. A star marks what is adsorbed. Each fragment is alone in its cell on a clean face, where a film that grows is crowded and rough. Energies are electronic, with no zero-point energy unless they say so. The slab is Ni40Si40, with its lowest 32 atoms held, in a cell of 1.16 nm² by 22.5 Å, with a dipole correction. Its k-mesh is 2×2 shifted for structures and 3×3 shifted for energies, which are extrapolated from a Gaussian smearing of 0.2 eV. Each energy had a search for lower electronic states. rev-vdW-DF2's also tested for a magnet, and the other methods have spin only where it found one. Wavenumbers are with the slab held still, so by the reduced mass the stretch of a bond to one of its atoms is too low, by up to about half where that atom is much the lighter. Reactants and products are each at their lowest found, and apart, from runs that aren't among those timed here. Atoms count as bonded within 1.22 times the sum of their covalent radii plus 0.1 Å, and hollows of different stacking aren't told apart.", "search": "The learned potential PET-MAD began 18 scans and 40 guesses with the bonds half made, and refined the lowest, which it also tried at 24 other places. Another learned potential climbed from 32 copies of the lowest tops. DFT tried 3 of the lowest paths, and a lower one may exist. Moves between sites and conformers are taken to be faster than the step. One calculator jumped between all these structures, which is the likely cause of any warning on its trajectory's energy.", "known_errors": ["Against 15 barriers of small molecules on Ru, Rh, Ir and NiAl, derived from measurements (three are those of functionals that match molecular beams, one of them RPBE), the mean absolute error was 0.41 eV (46% of the mean size) in rev-vdW-DF2, 0.50 (55%) in r²SCAN+rVV10, 0.35 (39%) in optB88-vdW and 0.16 (18%) in RPBE. On average rev-vdW-DF2 put the 7 from the gas 0.56 eV (77%) too low, the 5 splittings on the surface 0.29 eV (31%) too low and the 3 recombinations 0.28 eV (22%) too high. In rev-vdW-DF2, 29 differences between them of over 0.2 eV (0.87 on average) were 58% off, and 86% had the right sign. So rev-vdW-DF2 missed our pass mark (0.2 eV and 25%, with differences under 50% off and 85% right in sign). RPBE met it. Trends between faces are barely tested. No measured case had a halogen, a precursor or a large ligand, or was on Mo or a silicide.", "A random 162 steps were searched again on PET-MAD alone, about three times as hard and from another seed. In rev-vdW-DF2 its top was over 0.1 eV lower (about 14% of a typical barrier) in 24, and that much higher in 11. Only 10 of the lower ones were converged saddles that lead to the products, and those were at most 0.5 eV lower.", "As a test of the program alone, VASP made r²SCAN+rVV10 single points on the same structures for 1099 steps of smaller fragments without spin. Its barriers differed from our DFT code's by a mean 0.004 eV (0.6% of their mean size), and by at most 0.03."], "outcome": "The top is a saddle that was converged on DFT's forces, with a negative curvature along its mode. DFT relaxations from its two sides gave the structures before and after it. Those could stop at 0.05 eV/Å, so either may be a shelf and no true minimum.", "top_above_the_reactants_eV": {"rev-vdW-DF2": 0.92, "r²SCAN+rVV10": 1.0, "optB88-vdW": 1.01, "RPBE": 0.93, "range": "0.09 eV, 9% of their mean size (0.09 eV without RPBE)"}, "reaction_energy_eV": {"rev-vdW-DF2": 0.01, "r²SCAN+rVV10": -0.06, "optB88-vdW": 0.08, "RPBE": 0.02, "range": "0.14 eV, of values near zero (0.14 eV without RPBE)", "signs": "differ"}, "rates": {"about": "By transition-state theory, at kT/h over the highest in free energy of the top and the two sides, with no tunnelling, diffusion or count of equivalent paths. Where two fragments meet, a constant is per site, and is to be multiplied by both coverages. The adsorbate's atoms vibrate harmonically on a rigid slab, with imaginary modes and those under 50 cm⁻¹ raised to that, which understates the entropy of what is loosely bound.", "°C": [200, 300, 400], "forward": {"rev-vdW-DF2_zero_point_change_to_the_top_eV": -0.05, "rev-vdW-DF2_prefactor_over_the_top_at_300_°C_per_s": "7.5e+12", "log10_rate_constant_per_s": {"rev-vdW-DF2": [3.6, 5.2, 6.4], "r²SCAN+rVV10": [2.7, 4.5, 5.8], "optB88-vdW": [2.6, 4.4, 5.7], "RPBE": [3.4, 5.1, 6.3], "range": [1.0, 0.8, 0.7], "range_without_RPBE": [1.0, 0.8, 0.7]}}, "backward": {"rev-vdW-DF2_zero_point_change_to_the_top_eV": 0.0, "rev-vdW-DF2_prefactor_over_the_top_at_300_°C_per_s": "8.9e+12", "log10_rate_constant_per_s": {"rev-vdW-DF2": [3.2, 5.0, 6.2], "r²SCAN+rVV10": [1.7, 3.7, 5.1], "optB88-vdW": [3.0, 4.8, 6.0], "RPBE": [3.2, 5.0, 6.2], "range": [1.5, 1.3, 1.1], "range_without_RPBE": [1.5, 1.3, 1.1]}}}, "in_rev-vdW-DF2": {"apart": {"SiHCH2CHCH2*": "C to 1 Si (×2); Si to 1 Ni and 2 Si", "CH2CHCH2*": "C to 1 Si (×3)", "SiH*": "Si to 2 Ni and 2 Si"}, "along_the_path": {"before": {"eV_against_the_top_on_the_structures_mesh": -0.74, "parting_C6–Si9_Å": 1.91, "bonded": "C to 1 Si (×2); Si to 2 Ni and 1 Si"}, "top": {"eV_against_the_top_on_the_structures_mesh": 0.0, "parting_C6–Si9_Å": 2.27, "bonded": "C to 1 Si (×2); C to 1 Ni; Si to 2 Ni and 2 Si"}, "after": {"eV_against_the_top_on_the_structures_mesh": -0.45, "parting_C6–Si9_Å": 3.13, "bonded": "C to 1 Si (×2); C to 1 Ni; Si to 2 Ni and 2 Si"}}, "at_the_top": {"bonds_to_the_slab_Å": {"C1–Si(s)": [1.95], "C4–Si(s)": [1.94], "C6–Ni(s)": [2.19], "Si9–Ni(s)": [2.23, 2.31], "Si9–Si(s)": [2.51, 2.88]}, "own_bonds_Å": {"C1–C4": 1.54, "C4–C6": 1.54, "C6–Si9": 2.27, "Si9–H10": 1.5}, "bader_charge_e": -1.02, "bader_charges_e": {"C1": -0.62, "C4": -0.55, "C6": -0.41, "Si9": 1.08}, "work_function_eV": {"clean": 5.01, "with_it": 4.5}, "d_band_centre_of_the_bonded_atoms_when_clean_eV": -1.77, "largest_move_of_a_slab_atom_Å": 0.29, "wavenumbers_cm-1": "153i 137 170 199 247 326 339 412 430 490 509 586 677 724 873 962 1014 1031 1038 1129 1158 1240 1368 1375 2081 2908 2928 2936 2953 2978", "structure_Å": "C1 0.00 0.00 1.80; H2 0.89 -0.62 2.01; H3 -0.04 0.77 2.60; C4 -1.26 -0.88 1.82; H5 -1.17 -1.67 2.58; C6 -2.53 -0.04 2.04; H7 -2.32 1.04 1.92; H8 -2.93 -0.15 3.06; Si9 -4.54 -0.90 1.45; H10 -5.02 -1.06 2.86; Si(s) 0.51 0.86 0.13; Si(s) -1.62 -1.59 0.05; Ni(s) -3.20 0.10 -0.04; Si(s) -5.42 0.98 0.04; Si(s) -6.94 -1.52 -0.02; Ni(s) -3.83 -2.43 -0.13"}}, "run_times": ["a search for a fragment's poses with the learned potential PET-MAD (90 atoms): 635 s on 16 vCPUs (Intel Xeon).", "a search for a step's saddles with the learned potential PET-MAD (90 atoms): 1,302 s on 16 vCPUs (Intel Xeon).", "rev-vdW-DF2 search for a saddle and its ends in our DFT code, with the learned potential PET-MAD choosing the steps (90 atoms): 857 s on 16 vCPUs (AMD EPYC).", "rev-vdW-DF2 relaxation of a slab in our DFT code (80 atoms): 40 s on 16 vCPUs (Intel Xeon).", "rev-vdW-DF2 single point on a slab in our DFT code, with a search for lower electronic states, 3 runs (80 to 90 atoms): 25 to 775 s each on 16 vCPUs (AMD EPYC, Intel Xeon).", "r²SCAN+rVV10 single point on a slab in our DFT code, with a search for lower electronic states, 2 runs (80 to 90 atoms): 227 to 243 s each on 16 vCPUs (Intel Xeon).", "optB88-vdW single point on a slab in our DFT code, with a search for lower electronic states, 2 runs (80 to 90 atoms): 48 to 61 s each on 16 vCPUs (Intel Xeon).", "RPBE single point on a slab in our DFT code, with a search for lower electronic states, 2 runs (80 to 90 atoms): 28 to 68 s each on 16 vCPUs (AMD EPYC).", "searches for saddles and their ends with a learned potential, and not DFT (90 atoms): 24 s on one shared H100.", "rev-vdW-DF2 force constants of an adsorbate by finite differences in our DFT code, 2 runs (90 atoms): 618 to 715 s each on 16 vCPUs (Intel Xeon)."]}